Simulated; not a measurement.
{"property": "adsorption energy", "adsorbate": "WF6", "adsorbate_name": "tungsten hexafluoride", "adsorbate_formula": "F6W", "surface": "bare tetragonal SrTiO₃(001), SrO-ended", "definition": "The energy of the slab with one adsorbate, less those of the relaxed clean slab and the free adsorbate, so that a negative one means binding. It has no zero-point, thermal or spin–orbit term.", "method": "Plane-wave PAW DFT, with a dipole correction and Gaussian smearing of 0.01 eV, extrapolated to none. r²SCAN+rVV10 relaxed the slabs at a cutoff of 570 eV with a shifted 2×2 mesh. rev-vdW-DF2, RPBE-D3, HSE06-D3 and ωB97M-V are self-consistent single points on those structures, at 510 eV (570 for ωB97M-V). D3 is the dftd3 library's, with zero damping for RPBE and Becke–Johnson damping for HSE06. The free adsorbate is in a box, at Γ. The DFT code's cutoffs are the middle of a smooth edge, and its single points have its search for lower electronic states. The slab's runs have no spin, and that with the adsorbate was tested for a magnetic state.", "slab": "The slab was cut from the bulk crystal, with 5 planes, of which the lowest 2 are held. Its back is bare and relaxed. Its cell has 24 Sr, 56 O and 16 Ti, and one adsorbate on one side, which is 0.83 per nm².", "search": "The learned potential PET-MAD with D3 and another learned potential proposed poses from 240 starts and 48 further moves. DFT took a few steps in 5 trials, and went on to relax 2. The search was for the whole molecule, and didn't look for its reactions, whose products may lie much lower. Starts were put in contact, so a barrier may lie between the gas and a structure here.", "known_errors": "Against 25 measured energies of small molecules on bare MgO, TiO₂ and ZnO, r²SCAN+rVV10 passed our check. It missed them by 0.12 eV on average (20% of their mean), always binding too strongly, and changes between like cases by 0.08 eV (23%). The other methods' errors in the energies were 9% in rev-vdW-DF2, 17% in RPBE-D3, 24% in HSE06-D3 and 19% in ωB97M-V. None of those adsorbates had F or W, so this case counts as unchecked. In 76 adsorptions of molecules on silicon and, less often, its oxide and nitride, mostly weak ones, the mean differences from our values corrected to CCSD(T) were 8% (0.05 eV) for r²SCAN+rVV10, 10% for rev-vdW-DF2, 12% for ωB97M-V, 15% for RPBE-D3 and 17% for HSE06-D3. In 70 random cases, two searches that were at least as thorough as this one differed by over 0.05 eV in five (by up to 1.2 eV, or about 50%), and in a sixth only one of them found a minimum with the molecule whole. So a lower structure is missed in a few per cent or more. In 25 cases, 1.3 to 2 times the area moved the energy by 0.02 eV on average (1%), and 0.19 at most. In 27 cases on nine crystalline faces, a slab half as thick again moved it by 0.01 eV on average (1%) and 0.08 at most, but on rutile TiO₂(110) the thickness moved it by up to 0.3 eV (12%).", "notes": ["This slab is the plain cut of the crystal's low-temperature form, and leaves out any reconstruction of the real face."], "adsorption_energy_eV": {"r²SCAN+rVV10": -4.57, "rev-vdW-DF2": -4.06, "RPBE-D3": -3.79, "HSE06-D3": -4.67, "ωB97M-V": -4.65}, "agreement": "The 5 functionals agree on the sign. They span 0.88 eV, or 19% of r²SCAN+rVV10's value.", "log10_of_the_desorption_rate_per_s": {"about": "Only an estimate, which takes the binding energy for the barrier. Its prefactor of 1e16 per second is assumed, and could be off by two or three powers of ten. Each 0.1 eV of error in the energy is about another, and r²SCAN+rVV10 mostly binds too strongly, so the true rate is probably higher, and may lie outside the range. A reaction may come first.", "150 °C": {"r²SCAN+rVV10": -38, "range_over_the_functionals": [-40, -29]}, "300 °C": {"r²SCAN+rVV10": -24, "range_over_the_functionals": [-25, -17]}}, "in_r²SCAN+rVV10": {"geometry": {"about": "A bond here is a distance within 0.4 Å of the sum of two covalent radii, or 0.3 Å with H.", "binding": "Its W is bonded to 1 O of the surface; 4 of its F are each bonded to 1 Sr of the surface; 1 of its F is bonded to 2 Sr of the surface.", "bonds_to_the_surface": {"adsorbate W (which had bonds to 6 F) to surface O (which had bonds to 4 Sr and 1 Ti)": {"ang": [1.78], "bond_index_ICOBI": [1.41]}, "adsorbate F (which had bonds to 1 W) to surface Sr (which had bonds to 8 O)": {"ang": [2.56, 2.57, 2.57, 2.58, 2.66, 2.77], "bond_index_ICOBI": [0.06, 0.06, 0.06, 0.06, 0.05, 0.04]}}, "height_of_its_lowest_F_over_the_outermost_O_and_Sr_ang": 1.82, "its_most_changed_bonds_free_and_adsorbed_ang": {"W–F": [[1.838, 1.977], [1.838, 1.953], [1.838, 1.946], [1.838, 1.941]]}, "largest_move_in_the_slab_but_for_H_ang": {"O": 0.39}, "shortest_distance_to_its_periodic_images_ang": 7.33}, "parts_of_the_energy_eV": {"straining_the_slab": 1.47, "straining_the_adsorbate": 3.65, "joining_the_two_in_those_shapes": -9.69}, "rVV10's_term_within_the_whole_eV": -0.37, "bader_charges_e": {"net_on_the_adsorbate's_atoms": -0.71, "at_its_closest_bonds_before_and_after": {"adsorbate W (which had bonds to 6 F)": [3.51, 3.38], "surface O (which had bonds to 4 Sr and 1 Ti)": [-1.39, -1.13], "adsorbate F (which had bonds to 1 W)": [-0.58, -0.68], "surface Sr (which had bonds to 8 O)": [1.61, 1.64]}}, "dipole_of_the_free_adsorbate_debye": 0.0, "shift_of_the_vacuum_level_on_adsorption_eV": 1.81, "other_relaxed_structures": [{"binding": "Its W is bonded to 1 O of the surface; 5 of its F are each bonded to 1 Sr of the surface.", "closest_bonds": ["adsorbate W (which had bonds to 6 F) to surface O (which had bonds to 4 Sr and 1 Ti), 1.78 Å", "adsorbate F (which had bonds to 1 W) to surface Sr (which had bonds to 8 O), 2.56 Å"], "energy_from_the_same_zero_eV": -4.57}], "structure": {"about": "In Å, from the slab's nearest atom, with z along the outward normal.", "cell_ang": [[11.005, 0.0, 0.0], [0.0, 11.005, 0.0], [0.0, 0.0, 29.0]], "adsorbate": ["W -0.15 -0.09 1.78", "F -0.44 -0.25 3.62", "F -1.85 0.87 1.67", "F 0.62 -1.87 1.81", "F 1.77 0.11 1.98", "F -1.59 -1.40 1.45", "F 0.22 1.81 1.95"], "nearest_atoms_of_the_slab": ["O 0.00 0.00 0.00", "Sr 2.70 -0.12 -0.40", "Sr -0.19 2.77 -0.39", "Sr -0.21 -3.00 -0.35", "Sr -3.09 -0.14 -0.35", "O -3.13 -3.01 -0.35", "O -3.09 2.78 -0.34", "O 2.63 -2.95 -0.34", "O 2.60 2.70 -0.35", "O -1.48 -1.53 -2.02", "O -1.63 1.16 -2.05"]}}, "orbital_levels_from_the_vacuum_eV": {"about": "A thin slab's edges differ from a thick crystal's, and may be those of either face. An empty level within 1.2 eV of the vacuum is left out.", "r²SCAN+rVV10": {"clean_slab_over_the_whole_zone": {"highest_filled": -4.12, "lowest_empty": -1.72}, "free_adsorbate": {"highest_filled": -11.17, "lowest_empty": -5.23}, "clean_slab_on_the_mesh": {"highest_filled": -4.13, "lowest_empty": -1.39}, "with_the_adsorbate_on_the_mesh": {"highest_filled": -5.91, "lowest_empty": -3.88, "shares_of_those_on_the_adsorbate": [0.0, 0.81]}}, "HSE06": {"clean_slab_over_the_whole_zone": {"highest_filled": -4.76, "lowest_empty": -1.23}, "free_adsorbate": {"highest_filled": -12.37, "lowest_empty": -4.98}, "with_the_adsorbate_on_the_mesh": {"highest_filled": -6.6, "lowest_empty": -3.56, "shares_of_those_on_the_adsorbate": [0.0, 0.81]}}}, "runs_below": "They are those on the slab with its adsorbate, and any that ran out of memory. The references' had like inputs, and are left out with their warnings. The first steps were stopped after six on purpose, which the DFT code can call a failure.", "run_times": ["relaxations with a learned potential, and not DFT (103 atoms): 33 s on one shared H100.", "search for poses with the learned potential PET-MAD-S 1.6.0 and D3 (103 atoms): 1,029 s on 16 vCPUs (Intel Xeon).", "r²SCAN+rVV10 first steps from several poses in the DFT code, 2 runs (103 atoms): 252 to 771 s each on 8 vCPUs (AMD EPYC).", "r²SCAN+rVV10 relaxation (103 atoms): 783 s on 8 vCPUs (Intel Xeon).", "r²SCAN+rVV10 single point, 2 runs (103 atoms): 292 to 337 s each on 16 vCPUs (AMD EPYC).", "rev-vdW-DF2 and RPBE single points (103 atoms): 276 s on 8 vCPUs (Intel Xeon).", "run in the DFT code that needed more memory, 2 runs: 1,072 to 1,788 s each on 8 vCPUs (AMD EPYC, Intel Xeon).", "HSE06 single point (103 atoms): 1,336 s on 16 vCPUs (Intel Xeon).", "ωB97M-V single point (103 atoms): 4,875 s on 16 vCPUs (Intel Xeon)."]}